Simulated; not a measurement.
{"formula": "GaPO2S2", "space_group": "C2", "property": "large polarons", "method": {"name": "r²SCAN, by Fröhlich's model and Feynman's solution of it, from the band masses, the Born charges and the vibrations at Γ", "program": "dft", "known_error": "In our tests on six simple semiconductors and halides, the electrons' coupling lay within 20% of the value that follows from measurements in five (listed by Devreese, arXiv:cond-mat/0004497) and was half of it in CuCl (whose measured phonon we took from memory), and holes, edges of d or f bands and compounds of Pb, Bi or Po weren't tested."}, "notes": ["Masses are in electron masses, at the polar phonons' energy from each band edge, and α is the Fröhlich coupling. The model leaves out short-range forces, which can trap a carrier whatever its α.", "Here k is in the reciprocal vectors of the cell that is given.", "The remaining notes are on the crystal's structure and ground state.", "The gap in r²SCAN is typically 20 to 30% too narrow, by our tests."], "values": {"electron_frohlich_coupling": 1.68, "electron_polaron_binding_meV": 92, "electron_polaron_mass_m_e": 0.97, "hole_frohlich_coupling": 2.28, "hole_polaron_binding_meV": 125, "hole_polaron_mass_m_e": 2.0, "mean_longitudinal_polar_phonon_meV": 53}, "structure": {"cell": {"a": 7.231, "b": 8.285, "c": 4.821, "beta": 128.29}, "sites": [["Ga", "2a", 0, 0, 0], ["P", "2b", 0, 0.2369, 0.5], ["O", "4c", 0.1255, 0.1356, 0.8394], ["S", "4c", 0.2332, 0.3713, 0.49]], "relaxed_in": "r²SCAN", "starting_structure": "a calculated one from the Open Quantum Materials Database"}, "ground_state": {"method": "r²SCAN", "program": "dft", "energy_above_hull_meV_per_atom": 77, "magnetic_order": "none"}, "notes_on_the_results": {"notes": ["ε∞ is 3.66 and ε₀ is 6.46, and 1/ε∞ − 1/ε₀, as a mean over directions, is 0.118. The longitudinal polar modes that screen most lie between 22 and 131 meV. One mean stands for them only roughly.", "Electrons, at the zone-boundary point k = (1, 0, −0.5): the conductivity mass is 0.70, and α uses ⟨√m⟩² = 0.72. Summed over the polar modes, α is 1.68, and with a mean phonon of 53 meV the length √(ħ/2mω) is 10.0 Å. The polaron is bound by 91.5 meV, and its mass is 0.97. Another valley at Γ, 0.11 eV further from the gap, is left out.", "Holes, at the zone-boundary point k = (0, 1, 0): the conductivity mass is 1.3, and α uses ⟨√m⟩² = 1.3. Summed over the polar modes, α is 2.28, and with a mean phonon of 53 meV the length √(ħ/2mω) is 7.4 Å. The polaron is bound by 125 meV, and its mass is 2.0."]}, "run_times": {"this_property": ["r²SCAN DFPT Γ-point phonons, permittivity and Born charges with their ground state (6 atoms, 80 k-points, further k-points of its own for the field's response): 21 s on 16 vCPUs (Intel Xeon).", "r²SCAN single point with band energies, 6 runs (6 atoms, 80 k-points): from 7 s (bands at 1 k-point) to 37 s (bands at 105 k-points) on 4 vCPUs (Intel Xeon), summing to 2.3 min.", "Together these used 15 vCPU-minutes."]}}